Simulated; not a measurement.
{"formula": "MgPd5Te", "space_group": "P4/mmm", "property": "surface energy and work function", "of": {"face": "(1 0 1)", "terminations": ["Pd, with Pd at 0.08 Å and MgTe at 0.92 Å beneath it as cut", "Pd, with Pd at 0.84 Å and Pd at 0.92 Å beneath it as cut"]}, "method": {"name": "r²SCAN on a slab", "program": "dft", "known_error": "In our r²SCAN tests, work functions were 0.2 eV too low on average and up to 0.7 (37 faces of 16 crystals), and five elements' mean surface energies within 21% of measurement; compounds' are untested."}, "notes": ["The surface stress is rough: in our test on one face of a metal, it went from 0.8 to 1.9 N/m with the mesh and the thickness.", "The cut breaks 23.8 Pd–Pd (2.78 to 2.85 Å), 11.9 Mg–Pd (2.78 to 2.85 Å) and 5.9 Pd–Te (2.66 Å) bonds per nm², for the two new faces together.", "The slab's two sides differ, so its energy and stress are their means, and any pair of numbers is in the order of the terminations.", "The slab is bare and stoichiometric. A learned potential (PET-OMat) chose its cut and starting positions, from which r²SCAN relaxed it, with its middle held. A reconstruction may have been missed, and no other thickness was tried.", "The values leave out spin–orbit coupling."], "structure": {"cell": {"a": 4.028, "c": 7.32}, "sites": [["Mg", "1a", 0, 0, 0], ["Pd", "1c", 0.5, 0.5, 0], ["Pd", "4i", 0, 0.5, 0.2618], ["Te", "1d", 0.5, 0.5, 0.5]], "relaxed_in": "r²SCAN", "starting_structure": "a calculated one, made by putting other elements into a structure from the Materials Project or the Crystallography Open Database and relaxing it with the learned potential PET-OMat", "slab": {"atoms": 28, "thickness_A": 14.1, "surface_cell": {"a": 4.03, "b": 8.35, "gamma": 90.0}}}, "values": {"mean_surface_energy_J_per_m2": 1.29, "work_function_eV": [4.51, 4.42], "mean_tensile_surface_stress_averaged_over_directions_N_per_m": 0.6, "outer_atoms_move_out_from_slab_middle_A": [{"Pd": -0.14}, {"Pd": -0.22}]}, "ground_state": {"method": "r²SCAN", "program": "dft", "energy_above_hull_meV_per_atom": 0, "magnetic_order": "none"}, "notes_on_the_results": {"notes": ["Another cut of this face gives 1.28 J/m²."]}, "run_times": {"this_property": ["The learned potential PET-OMat, first guess at the structure, which DFT may not use (7 atoms): 8 s on 4 vCPUs (Intel Xeon).", "The learned potential PET-OMat, screening and relaxations of candidate slabs, 3 runs (at most 112 atoms): from 35 s (1 face) to 3.0 min (13 faces) on 16 vCPUs (AMD EPYC), summing to 4.4 min.", "r²SCAN relaxation in a fixed cell (28 atoms, 49 k-points, cell with vacuum, 6 steps): 2.5 min on 4 vCPUs (Intel Xeon Platinum 8488C).", "r²SCAN relaxation in a fixed cell, 4 runs (cell with vacuum): from 34 s (28 atoms, 45 k-points, 4 steps) to 83 s (56 atoms, 27 k-points, 4 steps) on 16 vCPUs, summing to 3.8 min.", "r²SCAN single point, 4 runs: from 39 s (14 atoms, 900 k-points) to 2.3 min (28 atoms, 100 k-points, cell with vacuum) on 4 vCPUs, summing to 4.8 min.", "r²SCAN single point, 6 runs: from 42 s (14 atoms, 1,064 k-points) to 1.9 min (56 atoms, 56 k-points, cell with vacuum) on 16 vCPUs (AMD EPYC), summing to 6.5 min.", "Together these used 4.4 vCPU-hours.", "These runs were for 5 cuts of its faces together."]}}